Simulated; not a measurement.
{"formula": "PaMo2O8", "space_group": "Cm", "property": "effective masses", "method": {"name": "r²SCAN without spin–orbit coupling or phonons, as the bare bands' conductivity masses, averaged over each edge's carriers at 300 K", "program": "The DFT code and BoltzTraP2 26.3.1"}, "notes": ["A carrier's mass is the harmonic mean over directions.", "The distance to the next band is the least at one k-point, among the states within 0.1 eV of the edge.", "A density-of-states mass is that of one band with both spins which would hold as many carriers.", "The moments are held in their order, which a real crystal may have lost at 300 K. Another order, even of nearly the same energy, can halve or double a heavy mass.", "Values are capped at 50 mₑ. A heavier mass is only rough, and the interpolation's noise can make it far too light.", "In reality an actinide's 5f bands are much changed by spin–orbit coupling and by correlation, which are left out, so the figures for any edge that is made of them are only a rough guide.", "Coordinates of k are in the reciprocal axes of the conventional cell.", "The remaining notes are on the crystal's structure and ground state.", "Few compounds of Pa have been made, so a missing competing phase is likelier than usual.", "r²SCAN can choose the wrong magnetic order, or give one to a crystal that really has none."], "caution": "Some of these results are doubtful; see the notes after them.", "structure": {"cell": {"a": 9.925, "b": 6.251, "c": 6.153, "beta": 95.75}, "sites": [["Pa", "2a", 0, 0, 0], ["Mo", "2a", 0.3546, 0, 0.3232], ["Mo", "2a", 0.632, 0, 0.6948], ["O", "2a", 0.1757, 0, 0.2825], ["O", "2a", 0.4109, 0, 0.6027], ["O", "2a", 0.6511, 0, 0.424], ["O", "2a", 0.8195, 0, 0.8074], ["O", "4b", 0.0974, 0.2399, 0.8362], ["O", "4b", 0.4115, 0.2344, 0.1976]], "relaxed_in": "r²SCAN", "starting_structure": "a calculated one from the Alexandria database"}, "values": {"electron_mass_mₑ": 3.1, "electron_masses_by_direction_mₑ": {"along b": 1.3, "at 4° from [101]": 9.3, "at 22° from [10−1]": 20}, "electron_density_of_states_mass_mₑ": 3.9, "effective_density_of_conduction_states_at_300_K_per_cm3": 1.9e+20, "conduction_bottom_at": "zone-boundary point k = (0, 0, 0.5)", "distance_to_the_next_conduction_band_of_its_spin_eV": 0.07, "distance_to_the_conduction_bottom_of_the_other_spin_eV": 0.06, "hole_mass_mₑ": 9.2, "hole_masses_by_direction_mₑ": {"along b": 4.2, "at 13° from [101]": 14, "at 13° from [10−1]": "over 50"}, "hole_density_of_states_mass_mₑ": 10, "effective_density_of_valence_states_at_300_K_per_cm3": 8.3e+20, "valence_top_at": "near k = (0.48, 0.44, 0.33)", "distance_to_the_next_valence_band_of_its_spin_eV": 2.86, "distance_to_the_valence_top_of_the_other_spin_eV": 2.88}, "ground_state": {"method": "r²SCAN", "program": "dft", "energy_above_hull_meV_per_atom": 92, "magnetic_order": "ferromagnetic", "kind_of_order_is_decided_in_this_method": false}, "notes_on_the_results": {"notes": ["Holes, whose edge lies at a point near k = (0.48, 0.44, 0.33): 4.20 mₑ along b, 13.8 at 13° from [101] and 58 at 13° from [10−1], with a harmonic mean of 9.16. Their density-of-states mass, that of one band with both spins which would hold as many carriers as all their valleys do, is 10.3 mₑ. At the edge's own wavevector, the next band of its spin lies 3.13 eV lower. Among the states within 0.1 eV of the edge, that vertical distance falls to about 2.86 eV. The other spin's edge lies about 2.88 eV lower.", "HSE06 puts the conduction bottom at zone-boundary point k = (1, 0, −0.5), so the electrons' masses may differ from these.", "HSE06 puts the valence top at zone-boundary point k = (1, 0, 0), so the holes' masses may differ from these.", "The gap of these bands, 0.57 eV, is well under HSE06's, 1.64, but HSE06 can overstate the gaps of such compounds, so either may be the nearer.", "The real crystal may be a metal, without these band edges.", "The remaining notes are on the crystal's structure and ground state.", "The magnetic order is undecided, since the lowest states are too close to rank with confidence.", "Without a U, the gap in r²SCAN of a compound with moments on an open d shell can be several times too narrow."], "on_the_method": {"known_error": "We have no test on magnets or on bands as narrow as its electrons' and holes', whose masses depend strongly on the functional, and whose real carriers often hop as small polarons."}}, "run_times": {"this_property": ["r²SCAN single point with band energies, 6 runs (11 atoms, 240 k-points, spin-polarised): from 19 s (bands at 1 k-point) to 65 s (bands at 320 k-points) on 16 vCPUs, summing to 4.3 min.", "BoltzTraP2, band interpolation and Boltzmann transport (11 atoms, 6 bands, 595 irreducible k-points): 7 s on 4 vCPUs (AMD EPYC).", "Together these used 70 vCPU-minutes."]}}